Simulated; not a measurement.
{"formula": "LaNiPdGa2", "space_group": "P4/nmm", "property": "electric field gradients and quadrupole couplings", "method": {"name": "r²SCAN", "program": "our DFT code", "known_error": "In our tests on 74 crystals, 83 quadrupole couplings of various elements lay typically 10% from the measured ones, and within 25% four times in five, though small ones can be far off."}, "notes": ["The gradients are for atoms at rest. Vzz is the tensor's principal value of largest size. A coupling is the size of eQVzz/h, for the isotope's tabulated quadrupole moment Q (Stone, IAEA, INDC(NDS)-0833, 2021). A site's number counts its element's sites in the structure's order.", "The gradient at Pd is what is left of large parts that cancel. In our repeats of gradients over 0.3 × 10²¹ V/m² that passed our other checks, our DFT code's and VASP's sizes differed by over a quarter at 3 of 36 sites of Pd and 12 of 55 of Pt.", "The gradient at Ni is less sure than the known error says. In our repeats of gradients over 0.3 × 10²¹ V/m² that passed our other checks, our DFT code's and VASP's sizes differed by over a quarter at 17 of 48 sites of Ni and 12 of 44 of Ir, against 4% of all others."], "caution": "Some of these results are doubtful; see the notes after them.", "structure": {"origin_choice": 2, "cell": {"a": 4.343, "c": 9.835}, "sites": [["La", "2c", 0.25, 0.25, 0.2386], ["Ni", "2a", 0.75, 0.25, 0], ["Pd", "2c", 0.25, 0.25, 0.6365], ["Ga", "2b", 0.75, 0.25, 0.5], ["Ga", "2c", 0.25, 0.25, 0.8948]], "relaxed_in": "r²SCAN", "starting_structure": "a calculated one from the Open Quantum Materials Database"}, "values": {"sites": {"La": {"Vzz_1e21_V_per_m2": 2.28, "asymmetry": 0.0, "isotope": "139La", "quadrupole_coupling_size_MHz": 11.4, "highest_NQR_line_MHz": 2.44}, "Ni": {"Vzz_1e21_V_per_m2": 3.37, "asymmetry": 0.0, "isotope": "61Ni", "quadrupole_coupling_size_MHz": 13.2, "highest_NQR_line_MHz": 6.61}, "Pd": {"Vzz_1e21_V_per_m2": -1.64, "asymmetry": 0.0, "isotope": "105Pd", "quadrupole_coupling_size_MHz": 26.1, "highest_NQR_line_MHz": 7.84}, "Ga1": {"Vzz_1e21_V_per_m2": -2.34, "asymmetry": 0.0, "Vzz_axis": "along c", "isotope": "69Ga", "quadrupole_coupling_size_MHz": 9.66, "highest_NQR_line_MHz": 4.83}, "Ga2": {"Vzz_1e21_V_per_m2": -0.53, "asymmetry": 0.0, "Vzz_axis": "along c (towards a neighbouring Pd)", "isotope": "69Ga", "quadrupole_coupling_size_MHz": 2.21, "highest_NQR_line_MHz": 1.1}}}, "ground_state": {"method": "r²SCAN", "program": "our DFT code", "energy_above_hull_meV_per_atom": 14, "magnetic_order": "none"}, "notes_on_the_results": {"notes": ["By Löwdin's projections, Ga1's p orbital along the axis of Vzz holds 0.78 electrons, and the two across it 0.70 each on average; Ga2's p orbital along the axis of Vzz holds 0.85 electrons, and the two across it 0.82 each on average. These counts move charge from anions to cations, so they compare only between sites with like neighbours, and to about 0.03 electron. In our tests an imbalance of under 0.2 electron followed the gradient poorly.", "At La, Ni and Pd, a coarser mesh of k-points may change the gradient by up to a quarter, or by 0.04 × 10²¹ V/m² where it is small.", "The remaining notes are on the crystal's structure and ground state.", "Another structure of this formula, one built by analogy with a form of LaPdPtGa₂, in space group P4/nmm too but with its atoms arranged differently, lies 8 meV per atom below the crystal."]}, "run_times": {"this_property": ["Our DFT code, r²SCAN single point with electric field gradients (10 atoms, 2,250 k-points): 12 s on 16 vCPUs (AMD EPYC).", "Our DFT code, r²SCAN single point with electric field gradients (10 atoms, 1,024 k-points): 31 s on 4 vCPUs (Intel Xeon).", "Our DFT code, r²SCAN single point (10 atoms, 486 k-points): 37 s on 4 vCPUs (Intel Xeon).", "Together these used 7.7 vCPU-minutes."]}}